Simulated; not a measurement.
{"material": "amorphous W₈₀Mo₂₀", "nominal_atomic_percent": {"Mo": 20.0, "W": 80.0}, "how_its_cells_were_made": "The learned potential PET-MAD-S 1.6 cooled 6 melts of about 100 atoms (starting temperature 2900 to 3300 K) at 25 to 230 K/ps, with its pressure corrected to DFT's, to 45% of their starting temperature, and then to 300 K in a few ps. VASP, in r²SCAN at one k-point, without spin, then relaxed each glass's atoms and volume at 0 K. So fast a quench leaves more disorder than a real glass has, and the composition may really crystallise or unmix.", "cell": "Number 2 of 5. One cell's values scatter about the glass's.", "atoms_in_the_cell": {"Mo": 20, "W": 80}, "structure": {"method": "A learned potential's quench, relaxed in r²SCAN by VASP.", "cubic_cell_side_angstrom": 11.778, "positions_angstrom": {"Mo": [[2.57, 2.27, 10.55], [4.25, 9.36, 8.89], [9.47, 0.35, 11.02], [8.22, 11.19, 8.54], [5.25, 8.64, 6.37], [2.99, 2.09, 6.42], [3.41, 0.33, 3.71], [1.56, 5.21, 1.97], [6.75, 0.74, 10.05], [0.95, 0.49, 11.23], [7.82, 7.24, 6.4], [7.73, 7.23, 10.97], [2.03, 4.04, 8.52], [11.24, 10.07, 11.7], [3.97, 6.4, 7.81], [9.25, 9.29, 9.98], [5.69, 5.73, 5.6], [3.42, 10.69, 6.04], [1.79, 2.72, 3.7], [6.86, 3.36, 4.89]], "W": [[2.25, 8.68, 7.42], [10.39, 5.93, 5.76], [10.17, 7.36, 11.69], [11.09, 4.83, 0.41], [4.27, 4.49, 9.99], [10.86, 6.62, 2.73], [11.73, 5.87, 9.77], [9.67, 11.62, 2.2], [6.61, 5.92, 8.63], [1.06, 0.67, 5.4], [8.38, 5.49, 4.21], [1.56, 10.03, 4.24], [2.47, 7.05, 9.79], [9.37, 8.22, 4.54], [5.76, 1.79, 2.67], [3.1, 7.52, 5.27], [10.37, 2.08, 1.08], [1.83, 4.79, 11.21], [7.88, 9.94, 3.09], [0.34, 1.75, 7.94], [7.07, 8.66, 8.46], [4.31, 3.4, 4.06], [10.79, 1.64, 4.01], [0.44, 10.52, 7.01], [5.22, 7.28, 10.27], [8.4, 9.7, 0.58], [5.14, 10.97, 1.35], [10.55, 10.67, 4.57], [2.14, 10.34, 1.32], [5.92, 8.01, 1.24], [7.33, 1.64, 7.15], [7.7, 10.2, 5.92], [10.83, 4.13, 3.25], [1.08, 2.75, 1.14], [4.06, 6.16, 3.31], [8.28, 2.83, 11.49], [1.06, 5.75, 4.41], [3.95, 11.51, 10.73], [9.49, 3.06, 5.66], [3.72, 8.87, 11.72], [5.1, 3.78, 7.15], [9.9, 0.42, 6.55], [9.75, 9.31, 7.16], [2.43, 0.07, 8.29], [9.03, 4.86, 10.06], [6.29, 5.08, 2.55], [4.56, 1.76, 8.78], [8.34, 7.46, 2.09], [6.3, 4.96, 11.57], [4.1, 9.08, 3.11], [0.19, 8.15, 5.45], [9.49, 6.83, 8.5], [3.17, 1.13, 1.31], [11.67, 8.47, 8.94], [11.02, 11.38, 9.14], [5.7, 10.75, 4.28], [6.32, 9.93, 10.65], [5.38, 2.18, 11.64], [10.8, 4.27, 7.9], [2.98, 4.76, 5.81], [0.6, 0.22, 2.45], [8.02, 0.7, 4.41], [1.75, 9.92, 10.06], [3.81, 3.76, 1.26], [0.45, 3.52, 5.84], [1.75, 7.8, 2.73], [8.08, 4.51, 7.16], [8.37, 2.77, 2.83], [9.28, 2.12, 8.73], [11.35, 2.9, 10.27], [5.31, 1.25, 5.58], [7.46, 0.65, 1.09], [11.19, 9.2, 2.39], [0.99, 7.67, 0.18], [3.8, 6.34, 0.68], [6.76, 3.32, 9.34], [6.45, 7.81, 4.14], [8.65, 5.01, 1.27], [5.49, 11.25, 7.65], [1.06, 6.16, 7.24]]}}, "density": {"method": "The volume that VASP's r²SCAN gave after the learned potential's quench.", "known_error": "Against 31 measured amorphous metals it was 3% high on average, and its root-mean-square error in a change was 9%.", "g_per_cm3": 16.9}, "resistivity": {"method": "Calculated by the Kubo–Greenwood formula, in r²SCAN without spin, by our plane-wave PAW DFT code, at 500 eV on a shifted 3×3×3 mesh. The formula's delta function is broadened to a half-width of 0.1 eV at 1/e of its height. The conductivity is averaged over the axes. The structure is VASP's relaxed one, with no thermal motion, so the temperature enters only by the Fermi function. Spin–orbit coupling, localisation beyond the cell, and a real sample's impurities, voids and surfaces are left out.", "known_error": "It narrowly missed our bar on 93 measured amorphous metals with under 40% of Mn, Fe and Co. It was about 10% low on average, and the root-mean-square error of the logarithm was 26% (32% among films), against 53% for one constant. By a split made afterwards, the 71 that are based on transition metals give 21% against 28%, with 83% of clearly different pairs in the right order, where our bar is 85%. All ten that measure over 300 µΩ cm came out at 0.4 to 0.7 of that. Only one of the 93 held nitrogen, and none was a boride or phosphide of an early transition metal.", "cautions": ["Some of these results are doubtful; see the notes after them."], "at_300_k_microohm_cm": 128.0, "at_other_broadenings_microohm_cm": {"0.05 eV": 131.0, "0.2 eV": 121.0, "0.4 eV": 116.0}, "notes_on_the_results": {"cautions": ["In this cell, Bragg reflections are stronger than in most of our glasses, and such partial order can lower the resistivity.", "In this cell, the program found no broadening at which the conductivity is level at 300 K.", "Among the checked alloys that were calculated at 100 to 200 µΩ cm, one constant did as well as this method (22%), so a small difference from another such alloy may not be real."]}}, "density_of_states": {"method": "Our sums over the same levels, in r²SCAN without spin, by our plane-wave PAW DFT code, each broadened by exp(−x²/s²) with s = 0.15 eV, and counting both spins.", "known_error": "It wasn't checked against measurements. A measured Sommerfeld coefficient is larger than the bare one, by the electrons' coupling to vibrations and spins.", "at_the_fermi_level_per_ev_and_atom": 0.69}, "run_times": ["r²SCAN ground state and Kubo–Greenwood sums in our DFT code (100 atoms): 378 s on 16 vCPUs (AMD EPYC)."]}